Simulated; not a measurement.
{"formula": "Hf3Rh2IrGa3", "space_group": "P-62m", "property": "plasma frequency and Fermi velocity", "method": {"name": "r²SCAN", "program": "The DFT code and BoltzTraP2 26.3.1", "known_error": "In our tests on 28 metals, its plasma frequencies missed the measured ones by 13% in the median and were mostly too high, most of all in the magnets Fe and FeSn, at 1.7 and 2.6 times the measured."}, "notes": ["BoltzTraP2 interpolated the bands from 840 irreducible k-points. The sums over the Fermi surface are at 300 K, without spin–orbit coupling. The plasma frequency is Drude's, unscreened. All electrons are taken to have one mean free path λ, which isn't calculated. Correlations that make electrons heavier are left out.", "These are the figures of the magnetic order that is given, and can change much with that order."], "caution": "The crystal's structure or ground state is in some doubt; see the notes after the results.", "values": {"plasma_frequency_eV": 2.15, "rms_fermi_velocity_1e5_m_per_s": 2.84, "resistivity_times_mean_free_path_1e-16_ohm_m2": 33.3, "lowest_plasma_frequency_eV": 2.08, "highest_plasma_frequency_eV": 2.29, "resistivity_times_mean_free_path_along_best_axis_1e-16_ohm_m2": 29.1, "resistivity_times_mean_free_path_along_worst_axis_1e-16_ohm_m2": 35.9}, "structure": {"cell": {"a": 7.302, "c": 3.23}, "sites": [["Hf", "3f", 0.3868, 0, 0], ["Rh", "2d", "1/3", "2/3", 0.5], ["Ir", "1a", 0, 0, 0], ["Ga", "3g", 0.7211, 0, 0.5]], "relaxed_in": "r²SCAN", "starting_structure": "a calculated one from the Open Quantum Materials Database"}, "ground_state": {"method": "r²SCAN", "program": "dft", "energy_above_hull_meV_per_atom": 33, "magnetic_order": "antiferromagnetic", "kind_of_order_is_decided_in_this_method": false}, "notes_on_the_results": {"notes": ["The plasma frequency is 2.08 eV in the ab plane and 2.29 along c, with a root mean square of 2.15. On their own k-mesh, these sums have 0.36 states per eV and atom at the Fermi level.", "The resistivity times λ is 35.9 × 10⁻¹⁶ Ω m² in the ab plane and 29.1 along c, with a harmonic mean of 33.3.", "The remaining notes are on the crystal's structure and ground state.", "The magnetic order is undecided, since the lowest states are too close to rank with confidence. DFT often gives a metal weak moments that the real one lacks, so this one's may not be real."]}, "run_times": {"this_property": ["r²SCAN single point with band energies, 8 runs (18 atoms, 360 k-points, spin-polarised): from 56 s (bands at 60 k-points) to 5.0 min (bands at 420 k-points) on 16 vCPUs (AMD EPYC), summing to 28 min.", "BoltzTraP2, band interpolation and Boltzmann transport, 4 runs (18 atoms): from 6 s (22 bands, 60 irreducible k-points) to 12 s (24 bands, 840 irreducible k-points) on 4 vCPUs (AMD EPYC), summing to 33 s.", "Together these used 7.4 vCPU-hours."]}}